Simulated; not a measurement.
{"formula": "CaAg4", "space_group": "I4/m", "property": "Bader charges", "method": {"name": "r²SCAN, with Bader's analysis of the density", "program": "our DFT code", "known_error": "In our tests on over 100 crystals, our DFT code's and VASP's mean charges of an element differed by 0.01 e in the median, and by about 0.3 e at most, in perchlorates, where our DFT code's match a calculation with all the electrons."}, "notes": ["A Bader charge is not an oxidation state: in a salt it's usually smaller, and in an alloy it also counts how the atoms share the space.", "Our own script averages the atoms' charges, and gives any maximum of the density on a bond between two like atoms of a non-metal or metalloid to those atoms.", "Electrons between the atoms, as in an electride, count as an atom's unless the density has a maximum there."], "structure": {"cell": {"a": 6.652, "c": 4.436}, "sites": [["Ca", "2a", 0, 0, 0], ["Ag", "8h", 0.1949, 0.4179, 0]], "relaxed_in": "r²SCAN", "starting_structure": "a calculated one from the Alexandria database"}, "values": {"mean_charges_e": {"Ca": 1.37, "Ag": -0.34}, "mean_basin_volumes_Å3": {"Ca": 12.9, "Ag": 21.3}}, "ground_state": {"method": "r²SCAN", "program": "our DFT code", "energy_above_hull_meV_per_atom": 45, "magnetic_order": "none"}, "run_times": {"this_property": ["Our DFT code, r²SCAN single point with Bader charges (5 atoms, 1,215 k-points): 20 s on 4 vCPUs (AMD EPYC)."]}}